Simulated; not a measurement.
{"formula": "AlNS2Cl4", "space_group": "Pnma", "property": "orbital make-up of the electronic states", "method": {"name": "r²SCAN+rVV10, with Löwdin's projections of the states", "program": "our DFT code", "known_error": "In our tests on 61 crystals, our DFT code and VASP agreed within 0.05 eV on a centre and 1 point on a share nine times in ten, but another choice of orbitals often changes a share by 10 to 60% of itself, and typically moves a centre by 0.1 eV, or by 0.3 for an early metal's d and 0.7 for a metal's p."}, "notes": ["Our DFT code projects the states on free atoms' orbitals, made orthogonal by Löwdin's method, and our own script averages over energy, so counts and shares are approximate.", "A shell's centre is the mean energy of the middle 80% of its filled states, over all its element's atoms, and its marks are the means around their 10% and 90% points. Its count includes its share of the bonds, so a formally empty shell has one too.", "What a shell has below the lowest energy that is counted, as in the 2s bands of N, O and F, is left out, so its count can be short.", "Energies are from the valence-band top, and states are counted down to −12 eV. A shell may have gaps between its marks, so its centre is a mean and needn't be a level. Weight in a distant band can pull a mark far out, and the centre too.", "The shares of the highest filled and the lowest empty state are means over any states that are degenerate with them. Those within 0.3 eV can differ, since a flatter band nearby can outweigh that state.", "The rest of the states lies in shells that aren't named, such as most elements' outer s, or in no orbital, as between the atoms.", "The remaining notes are on the crystal's structure and ground state.", "In a crystal of molecules, the gap in r²SCAN+rVV10 was typically 35 to 45% narrower than by G₀W₀ in our tests."], "structure": {"cell": {"a": 10.635, "b": 7.108, "c": 10.781}, "sites": [["Al", "4c", 0.1059, 0.25, 0.2157], ["N", "4c", 0.15, 0.25, 0.716], ["S", "4c", 0.1178, 0.25, 0.8507], ["S", "4c", 0.1788, 0.25, 0.5803], ["Cl", "4c", 0.2714, 0.25, 0.1014], ["Cl", "4c", 0.4458, 0.25, 0.4077], ["Cl", "8d", 0.1047, 0.007, 0.3327]], "relaxed_in": "r²SCAN+rVV10", "starting_structure": "a measured one from the Crystallography Open Database"}, "values": {"filled_shells": {"Al 3p": {"electrons_per_atom": 0.8, "centre_eV": -2.44, "lower_mark_eV": -3.0, "upper_mark_eV": -1.4}, "N 2p": {"electrons_per_atom": 3.0, "centre_eV": -5.65, "lower_mark_eV": -6.0, "upper_mark_eV": -4.7}, "S 3p": {"electrons_per_atom": 3.4, "centre_eV": -2.93, "lower_mark_eV": -6.8, "upper_mark_eV": -0.2}, "Cl 3p": {"electrons_per_atom": 5.5, "centre_eV": -1.41, "lower_mark_eV": -3.2, "upper_mark_eV": -0.4}}, "shares_within_0.3_eV_of_the_valence_band_top_percent": {"Cl 3p": 60, "S 3p": 38, "the rest": 1}, "shares_within_0.3_eV_of_the_conduction_band_bottom_percent": {"S 3p": 63, "N 2p": 29, "Cl 3p": 4, "the rest": 4}, "shares_of_the_highest_filled_state_percent": {"Cl 3p": 57, "S 3p": 42, "the rest": 1}, "shares_of_the_lowest_empty_state_percent": {"S 3p": 63, "N 2p": 31, "Cl 3p": 2, "Al 3p": 1, "the rest": 4}}, "ground_state": {"method": "r²SCAN+rVV10", "program": "our DFT code", "energy_above_hull_meV_per_atom": 123, "magnetic_order": "none"}, "notes_on_the_results": {"notes": ["The remaining notes are on the crystal's structure and ground state.", "Its volume ends 7% smaller than in the measured structure from which it began. The calculation leaves out thermal and zero-point expansion."]}, "run_times": {"this_property": ["Our DFT code, r²SCAN+rVV10 single point with density of states (32 atoms, 36 k-points, 288-point k-mesh for the density of states): 2.2 min on 16 vCPUs (Intel Xeon)."]}}